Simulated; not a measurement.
{"material": "amorphous Sc₀.₉Sr₀.₁O₁.₄₅ on Si", "family": "amorphous insulators on silicon, germanium and other cubic channels", "design": {"channel": "Si", "host": "Sc", "guest": "Sr", "share": 0.1, "nitrogen": 0}, "what": "one periodic stack of amorphous Sc₀.₉Sr₀.₁O₁.₄₅ and Si(001), with two interfaces", "formula": "Sc44Sr5O87Si88", "method": "A stack is periodic, with two abrupt interfaces on Si(001), and has no native oxide, interlayer, hydrogen or fixed charge. The insulator has just enough extra anions to take the electrons of the faces' cut bonds. The insulator was melted and quenched between the faces by the learned potential PET-MAD, with every mass set to 25 u, under restraints that keep the channel whole, its back bonds free of anions, the anions apart and the film unpolarised. Then r²SCAN relaxed it for up to about eight steps at one k-point, with the channel's inner planes held, and lined up the two sides by the potentials at their atoms. The insulator's edges are medians over 6 cells of the glass alone, which PET-MAD quenched and r²SCAN relaxed. They are from PBE0 with 1/ε∞ of exact exchange, in one snapshot of PET-MAD's zero-point and 300 K vibrations. The channel's edges are HSE06's at r²SCAN's lattice, with the valence edge raised as spin–orbit coupling raises r²SCAN's. The code is our DFT code, but for the channel's lattice and spin–orbit shift and the glass's ε∞, which are VASP's.", "check_against_measurements": {"summary": "This method failed its check, against internal photoemission from one group on 12 channels and photoemission from seven groups on silicon. Between channels, a change in the insulator's conduction edge over the channel's valence edge was 0.68 eV off (root mean square), where 0.5 was allowed and predicting no change gives 0.70. A change of insulator was 0.69 eV off for electrons, against 0.64, and 0.87 for holes, against 0.92. Without silica, both were about twice as far off as predicting no change. Against internal photoemission, the conduction edges of insulators other than silica lay 0.5 eV too low on silicon, on average, and 0.5 eV too high on germanium. Barriers for holes were 0.7 eV too high on average, and Al₂O₃'s and HfO₂'s on silicon 0.9 to 2.3 eV too high. Nine of the alloy channels weren't compared, SiGe among them. The channel's gap, which the barrier for electrons subtracts, is unchecked, as are the density, the permittivity and the bonds.", "properties": {}}, "caveats": ["The potential feels no long-range field, and it sets where the ions near the interface end up, and so the interface's dipole. Melting eight pairs again in r²SCAN moved their mean barriers by up to 0.7 eV, and the standard errors leave that out.", "A stack has a gap if r²SCAN gives it over 0.3 eV at its one k-point. The others are averaged in, and the mean is unsound if they are the majority.", "By our own rule, a cell is partly crystallised if its cations' strongest Bragg peak is over half a perfect crystal's. Glassy ones have 0.15 to 0.4 of it, and some lie between.", "The hybrid's gaps of these glasses can miss those of real films by about 2 eV either way. Silica's is 9.9 eV against a measured 8.9 (Afanas'ev and Stesmans, 2000)."], "against_photoemission": "This very pair wasn't compared. In the check's Sc₂O₃ on Si, the insulator's conduction edge over the channel's valence edge is 0.33 eV below one group's measured value, and the barrier for holes is 0.51 eV above what follows from that group's gap of the insulator. This design may miss by another amount.", "this_stack": {"electron_barrier_ev": 1.585, "hole_barrier_ev": 3.215, "r2scan_gap_at_one_k_point_ev": 1.211}, "mean_of_all_stacks": {"electron_barrier_ev": 1.682, "hole_barrier_ev": 3.112, "percent_with_a_gap": 100.0}, "partly_crystallised": false, "strongest_bragg_peak_of_the_cations": 0.254, "mean_atom_of_the_channel_faces": {"bonds_to_insulator_anions": 2.0, "bonds_to_insulator_cations": 0.0, "bonds_along_the_face": 0.0, "share_with_under_four_bonds": 0.0}, "largest_force_left_ev_angstrom": 0.081, "quench_ps": 13.8, "structure_from_learned_potential": {"lattice_angstrom": [[10.88, 0.0, 0.0], [0.0, 10.88, 0.0], [0.0, 0.0, 31.905]], "sites_fractional": [["Si", 0.0152, 0.0089, 0.4213], ["Si", 0.2126, 0.2266, 0.4289], ["Si", 0.9633, 0.4785, 0.4226], ["Si", 0.2691, 0.7651, 0.4275], ["Si", 0.485, 0.968, 0.4341], ["Si", 0.7798, 0.2522, 0.4244], ["Si", 0.5253, 0.5037, 0.4282], ["Si", 0.7195, 0.7259, 0.4293], ["Si", 0.1198, 0.375, 0.384], ["Si", 0.378, 0.1242, 0.3919], ["Si", 0.1302, 0.8683, 0.3828], ["Si", 0.3793, 0.6184, 0.3865], ["Si", 0.6333, 0.368, 0.3848], ["Si", 0.879, 0.1186, 0.379], ["Si", 0.6202, 0.8708, 0.3855], ["Si", 0.8618, 0.6261, 0.3835], ["Si", 0.0008, 0.2506, 0.3393], ["Si", 0.2545, 0.0027, 0.3429], ["Si", 0.998, 0.747, 0.3418], ["Si", 0.2501, 0.4999, 0.3425], ["Si", 0.4985, 0.2466, 0.3443], ["Si", 0.7449, 0.9949, 0.3411], ["Si", 0.4971, 0.7469, 0.3417], ["Si", 0.7467, 0.4971, 0.3401], ["Si", 0.125, 0.125, 0.2984], ["Si", 0.375, 0.375, 0.2984], ["Si", 0.125, 0.625, 0.2984], ["Si", 0.375, 0.875, 0.2984], ["Si", 0.625, 0.125, 0.2984], ["Si", 0.875, 0.375, 0.2984], ["Si", 0.625, 0.625, 0.2984], ["Si", 0.875, 0.875, 0.2984], ["Si", 0.0, 0.0, 0.2558], ["Si", 0.25, 0.25, 0.2558], ["Si", 0.0, 0.5, 0.2558], ["Si", 0.25, 0.75, 0.2558], ["Si", 0.5, 0.0, 0.2558], ["Si", 0.75, 0.25, 0.2558], ["Si", 0.5, 0.5, 0.2558], ["Si", 0.75, 0.75, 0.2558], ["Si", 0.125, 0.375, 0.2131], ["Si", 0.375, 0.125, 0.2131], ["Si", 0.125, 0.875, 0.2131], ["Si", 0.375, 0.625, 0.2131], ["Si", 0.625, 0.375, 0.2131], ["Si", 0.875, 0.125, 0.2131], ["Si", 0.625, 0.875, 0.2131], ["Si", 0.875, 0.625, 0.2131], ["Si", 0.0, 0.25, 0.1705], ["Si", 0.25, 0.0, 0.1705], ["Si", 0.0, 0.75, 0.1705], ["Si", 0.25, 0.5, 0.1705], ["Si", 0.5, 0.25, 0.1705], ["Si", 0.75, 0.0, 0.1705], ["Si", 0.5, 0.75, 0.1705], ["Si", 0.75, 0.5, 0.1705], ["Si", 0.125, 0.125, 0.1279], ["Si", 0.375, 0.375, 0.1279], ["Si", 0.125, 0.625, 0.1279], ["Si", 0.375, 0.875, 0.1279], ["Si", 0.625, 0.125, 0.1279], ["Si", 0.875, 0.375, 0.1279], ["Si", 0.625, 0.625, 0.1279], ["Si", 0.875, 0.875, 0.1279], ["Si", 0.9971, 0.003, 0.0839], ["Si", 0.2482, 0.2534, 0.0826], ["Si", 0.0047, 0.4982, 0.0839], ["Si", 0.2508, 0.7519, 0.0861], ["Si", 0.5004, 0.9983, 0.0859], ["Si", 0.7508, 0.2483, 0.0846], ["Si", 0.4997, 0.5021, 0.0837], ["Si", 0.7485, 0.7515, 0.0834], ["Si", 0.1257, 0.3771, 0.0355], ["Si", 0.3825, 0.1275, 0.0432], ["Si", 0.1353, 0.8855, 0.0441], ["Si", 0.372, 0.6299, 0.0417], ["Si", 0.6346, 0.3823, 0.0423], ["Si", 0.8644, 0.1177, 0.0387], ["Si", 0.6158, 0.8729, 0.0402], ["Si", 0.8839, 0.6302, 0.0425], ["Si", 0.9745, 0.2558, 0.9961], ["Si", 0.2803, 0.9873, 0.9991], ["Si", 0.0231, 0.7517, 0.0024], ["Si", 0.2294, 0.5459, 0.9939], ["Si", 0.522, 0.2425, 0.0027], ["Si", 0.7053, 0.0169, 0.9938], ["Si", 0.4747, 0.7651, 0.9953], ["Si", 0.7858, 0.4831, 0.9998], ["O", 0.6727, 0.841, 0.8513], ["O", 0.6196, 0.775, 0.6725], ["O", 0.4565, 0.0676, 0.9178], ["O", 0.5116, 0.7095, 0.9503], ["Sc", 0.7693, 0.0348, 0.597], ["Sc", 0.075, 0.2792, 0.844], ["Sc", 0.8527, 0.3267, 0.7793], ["Sc", 0.0028, 0.9586, 0.756], ["O", 0.4566, 0.3032, 0.8696], ["O", 0.9812, 0.4867, 0.6273], ["O", 0.5688, 0.4411, 0.6387], ["Sc", 0.1292, 0.4128, 0.7492], ["Sc", 0.8044, 0.8374, 0.6883], ["O", 0.3909, 0.1261, 0.5469], ["O", 0.4557, 0.9744, 0.7056], ["O", 0.0035, 0.5373, 0.4677], ["Sc", 0.0402, 0.9968, 0.6399], ["Sc", 0.5127, 0.7727, 0.7325], ["O", 0.8015, 0.0088, 0.5382], ["O", 0.117, 0.6444, 0.9846], ["O", 0.1274, 0.8208, 0.6485], ["O", 0.0601, 0.5614, 0.7118], ["O", 0.2733, 0.3716, 0.7074], ["O", 0.4545, 0.3978, 0.7949], ["O", 0.9137, 0.791, 0.7399], ["Sc", 0.8195, 0.0682, 0.8481], ["O", 0.2929, 0.524, 0.9487], ["O", 0.2396, 0.5765, 0.7622], ["O", 0.499, 0.5611, 0.7144], ["O", 0.6884, 0.9031, 0.7407], ["Sc", 0.5785, 0.9479, 0.8987], ["O", 0.2125, 0.2816, 0.4769], ["O", 0.2247, 0.5909, 0.8631], ["O", 0.4182, 0.8296, 0.8815], ["O", 0.6939, 0.3612, 0.8919], ["O", 0.3204, 0.1452, 0.7606], ["Sr", 0.3698, 0.6035, 0.5128], ["O", 0.1163, 0.1132, 0.4343], ["O", 0.882, 0.5944, 0.88], ["Sc", 0.4683, 0.956, 0.5426], ["O", 0.9515, 0.0147, 0.6994], ["O", 0.996, 0.4425, 0.7994], ["Sc", 0.2266, 0.8283, 0.5894], ["O", 0.8862, 0.8783, 0.6286], ["O", 0.6797, 0.064, 0.6649], ["O", 0.597, 0.9576, 0.588], ["O", 0.2147, 0.3546, 0.8075], ["Sc", 0.5655, 0.2228, 0.9109], ["O", 0.6284, 0.1461, 0.9828], ["O", 0.7723, 0.7905, 0.4712], ["O", 0.9118, 0.2109, 0.8242], ["O", 0.375, 0.8672, 0.4417], ["O", 0.7328, 0.1747, 0.4649], ["Sc", 0.0635, 0.3919, 0.5006], ["O", 0.9678, 0.8344, 0.9641], ["O", 0.7737, 0.1763, 0.744], ["O", 0.6955, 0.3963, 0.7978], ["Sc", 0.6214, 0.2637, 0.6489], ["O", 0.3628, 0.9277, 0.6237], ["O", 0.0343, 0.7229, 0.8142], ["O", 0.2246, 0.047, 0.9565], ["O", 0.0266, 0.3949, 0.8877], ["O", 0.4097, 0.821, 0.7826], ["Sc", 0.2988, 0.9727, 0.7828], ["O", 0.8831, 0.3566, 0.4411], ["Sr", 0.2473, 0.293, 0.9351], ["O", 0.213, 0.0844, 0.668], ["Sc", 0.5798, 0.4257, 0.8456], ["Sc", 0.3063, 0.2954, 0.5343], ["Sc", 0.0364, 0.5607, 0.8493], ["O", 0.2002, 0.4669, 0.5311], ["Sc", 0.6461, 0.5795, 0.6735], ["O", 0.1513, 0.994, 0.5869], ["O", 0.5512, 0.9872, 0.4808], ["O", 0.1251, 0.9931, 0.8057], ["Sc", 0.9882, 0.7054, 0.6294], ["Sr", 0.7848, 0.7461, 0.9239], ["O", 0.433, 0.2163, 0.6389], ["Sc", 0.8817, 0.3058, 0.602], ["Sc", 0.5161, 0.7598, 0.8295], ["O", 0.3555, 0.7396, 0.6941], ["O", 0.371, 0.8735, 0.9855], ["O", 0.7047, 0.9445, 0.9492], ["Sr", 0.0045, 0.7487, 0.4974], ["O", 0.9737, 0.3222, 0.7237], ["O", 0.9491, 0.9563, 0.4628], ["O", 0.209, 0.7109, 0.4693], ["Sc", 0.0892, 0.6996, 0.7535], ["Sc", 0.3186, 0.5152, 0.8151], ["O", 0.153, 0.8996, 0.895], ["O", 0.6192, 0.6186, 0.4425], ["Sc", 0.3483, 0.2048, 0.7029], ["Sc", 0.3978, 0.3941, 0.616], ["Sc", 0.0444, 0.9913, 0.9368], ["O", 0.2152, 0.1821, 0.8703], ["O", 0.5425, 0.2504, 0.7135], ["Sc", 0.8497, 0.439, 0.9105], ["O", 0.4762, 0.4378, 0.4699], ["Sc", 0.2735, 0.8975, 0.685], ["Sc", 0.2898, 0.1114, 0.6092], ["O", 0.3841, 0.0425, 0.8322], ["O", 0.6218, 0.6968, 0.7804], ["Sc", 0.3531, 0.226, 0.8218], ["O", 0.4426, 0.396, 0.5554], ["O", 0.9297, 0.9862, 0.888], ["O", 0.9828, 0.3626, 0.5529], ["O", 0.8036, 0.3267, 0.6593], ["Sc", 0.3647, 0.6549, 0.9038], ["O", 0.8806, 0.3709, 0.9798], ["O", 0.6618, 0.0982, 0.8752], ["O", 0.8825, 0.9445, 0.8059], ["Sc", 0.0411, 0.8872, 0.8462], ["Sc", 0.1321, 0.4749, 0.5915], ["Sc", 0.7693, 0.8037, 0.7878], ["O", 0.4724, 0.5876, 0.855], ["Sc", 0.8802, 0.1855, 0.6933], ["Sc", 0.5356, 0.9269, 0.6471], ["O", 0.7126, 0.226, 0.589], ["Sc", 0.6237, 0.076, 0.7262], ["O", 0.0872, 0.6874, 0.5761], ["O", 0.757, 0.5468, 0.9554], ["Sr", 0.6008, 0.2599, 0.5225], ["Sc", 0.3067, 0.0062, 0.8884], ["Sc", 0.3153, 0.5617, 0.6968], ["O", 0.165, 0.8693, 0.738], ["O", 0.7358, 0.4832, 0.717], ["Sc", 0.9055, 0.4811, 0.6873], ["O", 0.835, 0.6561, 0.6658], ["O", 0.0204, 0.1806, 0.9555], ["O", 0.9275, 0.1401, 0.6244], ["O", 0.4622, 0.2994, 0.961], ["O", 0.3618, 0.8108, 0.5461], ["O", 0.2778, 0.528, 0.6311], ["Sc", 0.7683, 0.9843, 0.4819], ["O", 0.234, 0.2948, 0.592], ["Sc", 0.5795, 0.4135, 0.7474]]}, "structure_after_r2scan": {"lattice_angstrom": [[10.88, 0.0, 0.0], [0.0, 10.88, 0.0], [0.0, 0.0, 31.905]], "sites_fractional": [["Si", 0.0162, 0.0118, 0.4218], ["Si", 0.2126, 0.2276, 0.4291], ["Si", 0.9638, 0.4792, 0.4229], ["Si", 0.2698, 0.7665, 0.4272], ["Si", 0.4844, 0.9683, 0.4335], ["Si", 0.7792, 0.2531, 0.424], ["Si", 0.5287, 0.5069, 0.4286], ["Si", 0.7218, 0.7284, 0.4286], ["Si", 0.1205, 0.3757, 0.3845], ["Si", 0.3776, 0.1257, 0.3924], ["Si", 0.1303, 0.8703, 0.3831], ["Si", 0.3798, 0.6187, 0.3871], ["Si", 0.6327, 0.3693, 0.3849], ["Si", 0.8799, 0.1198, 0.3792], ["Si", 0.6207, 0.8725, 0.3853], ["Si", 0.8641, 0.6271, 0.3835], ["Si", 0.0016, 0.2516, 0.3393], ["Si", 0.2547, 0.0035, 0.3429], ["Si", 0.9994, 0.7482, 0.3417], ["Si", 0.2509, 0.5005, 0.3426], ["Si", 0.4986, 0.2471, 0.344], ["Si", 0.7459, 0.9959, 0.3409], ["Si", 0.4972, 0.7467, 0.3416], ["Si", 0.7475, 0.4977, 0.3402], ["Si", 0.125, 0.125, 0.2984], ["Si", 0.375, 0.375, 0.2984], ["Si", 0.125, 0.625, 0.2984], ["Si", 0.375, 0.875, 0.2984], ["Si", 0.625, 0.125, 0.2984], ["Si", 0.875, 0.375, 0.2984], ["Si", 0.625, 0.625, 0.2984], ["Si", 0.875, 0.875, 0.2984], ["Si", 0.0, 0.0, 0.2558], ["Si", 0.25, 0.25, 0.2558], ["Si", 0.0, 0.5, 0.2558], ["Si", 0.25, 0.75, 0.2558], ["Si", 0.5, 0.0, 0.2558], ["Si", 0.75, 0.25, 0.2558], ["Si", 0.5, 0.5, 0.2558], ["Si", 0.75, 0.75, 0.2558], ["Si", 0.125, 0.375, 0.2131], ["Si", 0.375, 0.125, 0.2131], ["Si", 0.125, 0.875, 0.2131], ["Si", 0.375, 0.625, 0.2131], ["Si", 0.625, 0.375, 0.2131], ["Si", 0.875, 0.125, 0.2131], ["Si", 0.625, 0.875, 0.2131], ["Si", 0.875, 0.625, 0.2131], ["Si", 0.0, 0.25, 0.1705], ["Si", 0.25, 0.0, 0.1705], ["Si", 0.0, 0.75, 0.1705], ["Si", 0.25, 0.5, 0.1705], ["Si", 0.5, 0.25, 0.1705], ["Si", 0.75, 0.0, 0.1705], ["Si", 0.5, 0.75, 0.1705], ["Si", 0.75, 0.5, 0.1705], ["Si", 0.125, 0.125, 0.1279], ["Si", 0.375, 0.375, 0.1279], ["Si", 0.125, 0.625, 0.1279], ["Si", 0.375, 0.875, 0.1279], ["Si", 0.625, 0.125, 0.1279], ["Si", 0.875, 0.375, 0.1279], ["Si", 0.625, 0.625, 0.1279], ["Si", 0.875, 0.875, 0.1279], ["Si", 0.9968, 0.003, 0.0843], ["Si", 0.248, 0.2533, 0.0829], ["Si", 0.005, 0.4975, 0.084], ["Si", 0.2517, 0.7514, 0.0864], ["Si", 0.5002, 0.9978, 0.0861], ["Si", 0.7503, 0.2482, 0.0847], ["Si", 0.5, 0.5018, 0.0841], ["Si", 0.7485, 0.7511, 0.0839], ["Si", 0.1259, 0.3762, 0.0354], ["Si", 0.3807, 0.1265, 0.0436], ["Si", 0.1346, 0.8852, 0.0448], ["Si", 0.3729, 0.6286, 0.0421], ["Si", 0.633, 0.3818, 0.0423], ["Si", 0.8641, 0.1167, 0.0391], ["Si", 0.6159, 0.8717, 0.0408], ["Si", 0.883, 0.6294, 0.0432], ["Si", 0.9744, 0.254, 0.9971], ["Si", 0.2793, 0.986, 0.9998], ["Si", 0.0242, 0.7494, 0.0038], ["Si", 0.2299, 0.5446, 0.9952], ["Si", 0.5206, 0.2406, 0.0034], ["Si", 0.7053, 0.0161, 0.9954], ["Si", 0.4737, 0.7654, 0.9962], ["Si", 0.7858, 0.482, 0.0006], ["O", 0.6716, 0.8449, 0.8507], ["O", 0.6174, 0.7783, 0.6728], ["O", 0.455, 0.0658, 0.9187], ["O", 0.5108, 0.7108, 0.9508], ["Sc", 0.7679, 0.0371, 0.5965], ["Sc", 0.0735, 0.2773, 0.8449], ["Sc", 0.8526, 0.3192, 0.7815], ["Sc", 0.0015, 0.9582, 0.7567], ["O", 0.4581, 0.3011, 0.869], ["O", 0.9801, 0.4888, 0.6284], ["O", 0.5671, 0.4421, 0.6389], ["Sc", 0.1263, 0.4112, 0.7501], ["Sc", 0.8029, 0.8394, 0.6886], ["O", 0.3822, 0.1225, 0.5491], ["O", 0.4535, 0.9783, 0.7057], ["O", 0.0026, 0.5383, 0.4685], ["Sc", 0.0381, 0.9988, 0.6407], ["Sc", 0.5111, 0.7728, 0.733], ["O", 0.7993, 0.0082, 0.5382], ["O", 0.1184, 0.6437, 0.9854], ["O", 0.1244, 0.8213, 0.6492], ["O", 0.0524, 0.5579, 0.7153], ["O", 0.2714, 0.3714, 0.7086], ["O", 0.4547, 0.4001, 0.7949], ["O", 0.9117, 0.7914, 0.7405], ["Sc", 0.8164, 0.0594, 0.85], ["O", 0.2925, 0.5226, 0.9496], ["O", 0.2385, 0.5768, 0.7623], ["O", 0.4982, 0.5631, 0.7147], ["O", 0.6854, 0.9037, 0.7412], ["Sc", 0.5765, 0.9449, 0.9011], ["O", 0.2163, 0.2852, 0.4771], ["O", 0.2272, 0.5892, 0.8639], ["O", 0.4178, 0.8287, 0.882], ["O", 0.6931, 0.3616, 0.8924], ["O", 0.319, 0.1458, 0.7612], ["Sr", 0.3669, 0.6072, 0.5117], ["O", 0.1161, 0.1151, 0.4366], ["O", 0.8852, 0.592, 0.8816], ["Sc", 0.4684, 0.9599, 0.5416], ["O", 0.9484, 0.014, 0.7], ["O", 0.9957, 0.4342, 0.802], ["Sc", 0.2256, 0.8299, 0.5898], ["O", 0.8837, 0.8807, 0.629], ["O", 0.6786, 0.067, 0.6656], ["O", 0.5942, 0.9637, 0.5887], ["O", 0.215, 0.3563, 0.809], ["Sc", 0.5651, 0.2225, 0.9116], ["O", 0.6274, 0.1444, 0.9838], ["O", 0.7732, 0.7926, 0.471], ["O", 0.9104, 0.2037, 0.8268], ["O", 0.3753, 0.8675, 0.4427], ["O", 0.7316, 0.1778, 0.4651], ["Sc", 0.0656, 0.3941, 0.5008], ["O", 0.9685, 0.8309, 0.9651], ["O", 0.7714, 0.1738, 0.7451], ["O", 0.695, 0.392, 0.7979], ["Sc", 0.6201, 0.2648, 0.6485], ["O", 0.3594, 0.9268, 0.6252], ["O", 0.0374, 0.7189, 0.8146], ["O", 0.2228, 0.045, 0.9571], ["O", 0.0287, 0.3923, 0.8894], ["O", 0.4098, 0.823, 0.7829], ["Sc", 0.2969, 0.9734, 0.7832], ["O", 0.8804, 0.3592, 0.4409], ["Sr", 0.2436, 0.2934, 0.936], ["O", 0.2111, 0.0851, 0.669], ["Sc", 0.5797, 0.4251, 0.8459], ["Sc", 0.3071, 0.2944, 0.5349], ["Sc", 0.0385, 0.5563, 0.8509], ["O", 0.2013, 0.4683, 0.5321], ["Sc", 0.643, 0.5818, 0.6732], ["O", 0.1489, 0.9949, 0.588], ["O", 0.5506, 0.9872, 0.4804], ["O", 0.1231, 0.9918, 0.8067], ["Sc", 0.9845, 0.709, 0.629], ["Sr", 0.7892, 0.7461, 0.925], ["O", 0.4317, 0.2161, 0.6395], ["Sc", 0.8826, 0.308, 0.6028], ["Sc", 0.5156, 0.7613, 0.8301], ["O", 0.353, 0.7407, 0.6956], ["O", 0.3705, 0.8733, 0.9859], ["O", 0.705, 0.9428, 0.9508], ["Sr", 0.0035, 0.7519, 0.4956], ["O", 0.9712, 0.3192, 0.7254], ["O", 0.9482, 0.9597, 0.4632], ["O", 0.2084, 0.7131, 0.4692], ["Sc", 0.0884, 0.6996, 0.7543], ["Sc", 0.3193, 0.516, 0.815], ["O", 0.1517, 0.8994, 0.8954], ["O", 0.6222, 0.6215, 0.4427], ["Sc", 0.3469, 0.2045, 0.7033], ["Sc", 0.3953, 0.3937, 0.6165], ["Sc", 0.0432, 0.9878, 0.9381], ["O", 0.2155, 0.1811, 0.8708], ["O", 0.542, 0.2519, 0.7136], ["Sc", 0.85, 0.4363, 0.9118], ["O", 0.4851, 0.4436, 0.4719], ["Sc", 0.2709, 0.8984, 0.6854], ["Sc", 0.2872, 0.1127, 0.6093], ["O", 0.3824, 0.0422, 0.8326], ["O", 0.6195, 0.696, 0.7805], ["Sc", 0.3511, 0.2255, 0.8226], ["O", 0.443, 0.3941, 0.5565], ["O", 0.9254, 0.9751, 0.8896], ["O", 0.9825, 0.3678, 0.5534], ["O", 0.8023, 0.3274, 0.6602], ["Sc", 0.3669, 0.653, 0.9048], ["O", 0.8794, 0.3686, 0.9808], ["O", 0.6616, 0.0952, 0.878], ["O", 0.8827, 0.9401, 0.8066], ["Sc", 0.0396, 0.8833, 0.847], ["Sc", 0.1313, 0.4796, 0.5919], ["Sc", 0.7666, 0.8041, 0.7875], ["O", 0.4744, 0.5878, 0.8557], ["Sc", 0.8762, 0.1852, 0.6939], ["Sc", 0.5329, 0.9304, 0.6472], ["O", 0.7136, 0.2302, 0.5893], ["Sc", 0.6205, 0.0771, 0.7262], ["O", 0.0881, 0.6867, 0.5773], ["O", 0.7584, 0.5459, 0.9559], ["Sr", 0.6132, 0.2873, 0.5212], ["Sc", 0.3054, 0.0054, 0.889], ["Sc", 0.3158, 0.5612, 0.6978], ["O", 0.1633, 0.8706, 0.7387], ["O", 0.7319, 0.4866, 0.7166], ["Sc", 0.9017, 0.4818, 0.688], ["O", 0.833, 0.6583, 0.6661], ["O", 0.018, 0.1788, 0.9559], ["O", 0.9268, 0.1419, 0.6252], ["O", 0.4608, 0.2969, 0.9613], ["O", 0.3616, 0.8145, 0.5468], ["O", 0.277, 0.5283, 0.6323], ["Sc", 0.7667, 0.9868, 0.4812], ["O", 0.2334, 0.2963, 0.5928], ["Sc", 0.5798, 0.4135, 0.7475]]}, "definitions": "The barrier for holes is the channel's valence edge less the insulator's, and that for electrons is the insulator's conduction edge less the channel's. By our own rule, the glass's valence edge passes over one filled level for every 20 anions, which in oxides usually puts it 0.2 to 0.7 eV under the highest, and with nitrogen can put it further. Its conduction edge passes over up to as many empty levels that are spread over fewer than ten atoms.", "run_times": ["r²SCAN and HSE06 on the channel's crystal in our DFT code (8 atoms): 26 s on 16 vCPUs (Intel Xeon).", "melt, quench and vibrations of the glass with PET-MAD, 6 runs (103 atoms): 1,212 to 1,484 s each on 4 vCPUs (Intel Xeon).", "r²SCAN relaxation of the glass in our DFT code, 6 runs (103 atoms): 167 to 566 s each on 16 vCPUs (AMD EPYC, Intel Xeon).", "levels of the glass in our DFT code, once with HSE06 and twice with dielectric-dependent PBE0, 6 runs (103 atoms): 235 to 528 s each on 16 vCPUs (AMD EPYC, Intel Xeon).", "melt and quench of the insulator on the channel with PET-MAD, 10 runs (224 atoms): 611 to 2,261 s each on 16 vCPUs (AMD EPYC, Intel Xeon).", "r²SCAN relaxation of the stack in our DFT code, 10 runs (224 atoms): 129 to 383 s each on 16 vCPUs (AMD EPYC, Intel Xeon)."]}